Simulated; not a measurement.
{"formula": "LaCuSnS3", "space_group": "Cmcm", "property": "relaxed structure and formation energy", "method": {"name": "r²SCAN", "program": "dft", "known_error": "On compounds other than oxides and halides in our tests, it missed measured formation enthalpies by 0.06 eV per atom and volumes by 1.6% on average. Its competing phases and elements may have used any of our builds. Put on one zero, their energies agreed within 0.13 meV per atom in nine of ten, but about one magnetic run in fifty ended in another state."}, "notes": ["A learned potential took the relaxation's first steps, and DFT finished it. No distortion of lower symmetry was looked for, except any that an order of spins or orbitals brings, so the crystal may be unstable against one.", "The values with spin–orbit coupling rest on a further run, with no atom moved. All the others leave it out.", "The hull is built from a list of measured and predicted phases of these elements, in the same method. Most of those were relaxed by a learned potential and then loosely by DFT, which in a few left the potential's cell as it was.", "In our tests the cohesive energies of 22 transition metals missed by 0.4 eV per atom on average, and a compound carries its elements' errors in proportion.", "A label such as S1 counts that element's sites, in the structure's order.", "Our list of phases has no other structure of this formula, so none was compared.", "r²SCAN puts Cu's and Ag's filled d levels too high, so such a compound's gap is typically 0.6 to 1.1 eV too narrow, and can close."], "structure": {"cell": {"a": 3.992, "b": 12.799, "c": 10.909}, "sites": [["La", "4a", 0, 0, 0], ["Cu", "4c", 0, 0.4721, 0.25], ["Sn", "4c", 0, 0.7604, 0.25], ["S", "4c", 0, 0.0769, 0.25], ["S", "8f", 0, 0.3564, 0.0862]], "relaxed_in": "r²SCAN", "before_relaxation": {"source": "a calculated one from the Open Quantum Materials Database", "space_group": "Cmcm", "cell": {"a": 3.991, "b": 12.794, "c": 10.853}, "sites": [["La", "4a", 0, 0, 0], ["Cu", "4c", 0, 0.4692, 0.25], ["Sn", "4c", 0, 0.758, 0.25], ["S", "4c", 0, 0.0767, 0.25], ["S", "8f", 0, 0.3552, 0.0831]]}}, "values": {"formation_energy_eV_per_atom": -1.191, "energy_above_hull_meV_per_atom": 112, "cohesive_energy_eV_per_atom": 4.52, "band_gap_eV": 1.47, "gap_is_direct": false, "least_direct_gap_eV": 1.71, "density_g_per_cm3": 4.97, "volume_Å3_per_atom": 23.23, "magnetic_order": "none", "formation_energy_with_spin_orbit_eV_per_atom": -1.186, "band_gap_with_spin_orbit_eV": 1.46, "least_direct_gap_with_spin_orbit_eV": 1.69, "dimensions_of_bonding": 3, "is_polar": false, "nearest_neighbours_Å": {"Cu–S": 2.32, "La–S": 2.87, "Sn–S": 2.95}, "neighbours": {"La": "6 S (4 at 2.87 and 2 at 2.90 Å), 4 Cu at 3.40 Å and 2 La at 3.99 Å [LaS₆ octahedron, angles 85 to 95°]", "Cu": "4 S (2 at 2.32 and 2 at 2.40 Å), 2 Sn at 3.37 Å and 4 La at 3.40 Å [CuS₄ tetrahedron, angles 101 to 112°]", "Sn": "6 S (4 at 2.95 and 2 at 3.08 Å) and 2 Cu at 3.37 Å [SnS₆ trigonal prism]", "S1": "2 Cu at 2.40 Å (112° apart), 2 La at 2.90 Å and 2 Sn at 3.08 Å", "S2": "1 Cu at 2.32 Å, 2 La at 2.87 Å and 2 Sn at 2.95 Å"}, "shortest_distances_of_other_pairs_Å": {"Cu–Cu": 3.99, "Sn–Sn": 3.99}, "lowest_mixture_of_other_formulas": [{"formula": "La3CuSnS7", "space_group": "P6_3", "share_of_atoms": 0.667, "formation_energy_eV_per_atom": -1.792, "structure_is_from": "the Materials Project"}, {"formula": "SnS", "space_group": "Pnma", "share_of_atoms": 0.222, "formation_energy_eV_per_atom": -0.488, "structure_is_from": "the Materials Project"}, {"formula": "Cu", "share_of_atoms": 0.111}], "energy_above_that_mixture_meV_per_atom": 112}, "notes_on_the_results": {"notes": ["Through its 6 S, La shares edges with 2 La, 4 Cu and 2 Sn, and corners with 2 La (La–S–La 140°) and 8 Sn. Through its 4 S, Cu shares edges with 4 La and 3 Sn, and corners with 2 Cu (Cu–S–Cu 112°) and 2 Sn. Through its 6 S, Sn shares faces with 2 Sn, edges with 2 La and 3 Cu, and corners with 8 La and 2 Cu.", "The formation energy is relative to double hcp La, fcc Cu, grey Sn and orthorhombic S₈.", "No moments survive from a start with parallel spins.", "The band gap is indirect, from Γ to a point near k = (0, 0.83, 0). The least direct gap lies at Γ. Here k is in the reciprocal axes of the conventional cell."]}, "run_times": {"relaxation_and_ground_state": ["The learned potential PET-MAD, first guess at the structure, which DFT may not use (12 atoms): 10 s on 4 vCPUs (Intel Xeon).", "r²SCAN single point, 2 runs (12 atoms): 9 s (24 k-points) and 20 s (48 k-points, spin-polarised) on 4 vCPUs (Intel Xeon).", "r²SCAN relaxation (12 atoms, 48 k-points, 7 steps): 27 s on 4 vCPUs (Intel Xeon).", "r²SCAN relaxation (12 atoms, 180 k-points, 2 steps): 26 s on 16 vCPUs (Intel Xeon).", "r²SCAN single point with band energies, 2 runs (12 atoms, 48 k-points): 12 s (bands at 8 k-points) and 20 s (bands at 51 k-points) on 4 vCPUs (Intel Xeon).", "r²SCAN+SOC single point with band energies (12 atoms, 24 k-points, bands at 11 k-points): 10 s on 16 vCPUs (Intel Xeon).", "Together these used 16 vCPU-minutes."]}}